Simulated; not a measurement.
{"formula": "Sr6SnSi2", "space_group": "Immm", "property": "electric field gradients and quadrupole couplings", "method": {"name": "r²SCAN", "program": "dft", "known_error": "In our tests on 74 crystals, none a known magnet or with a U, 83 quadrupole couplings lay typically 10% from the measured ones, but small ones can be far off, and in four salts with nearly degenerate d orbitals Fe's Mössbauer splittings were mostly 1.6 to 3 times too large."}, "notes": ["The gradients are for atoms at rest. Vzz is the tensor's principal value of largest size. A coupling is the size of eQVzz/h, for the isotope's tabulated quadrupole moment Q (Stone, IAEA, INDC(NDS)-0833, 2021). A site's number counts its element's sites in the structure's order.", "Spin–orbit coupling is left out, which can move the gradients at and beside Sn. In our tests it moved some heavy elements' by next to nothing, and Bi's in Bi₂Se₃ by over half.", "The gradients are those of the magnetic state, whose order, uneven filling of the orbitals or slight distortion can give a site a gradient or an asymmetry that the structure's symmetry forbids. Where it makes a site's atoms differ, the largest is given. An NQR line leaves out the hyperfine field of that order, which would split it."], "caution": "Some of these results are doubtful; see the notes after them.", "structure": {"cell": {"a": 10.436, "b": 10.825, "c": 11.426}, "sites": [["Sr", "8l", 0, 0.1952, 0.2438], ["Sr", "8m", 0.3186, 0, 0.334], ["Sr", "8n", 0.2791, 0.1783, 0], ["Sn", "2a", 0, 0, 0], ["Sn", "2c", 0.5, 0.5, 0], ["Si", "4g", 0, 0.3304, 0], ["Si", "4j", 0.5, 0, 0.1086]], "relaxed_in": "r²SCAN", "starting_structure": "a calculated one from the Alexandria database"}, "values": {"sites": {"Sr1": {"Vzz_1e21_V_per_m2": 6.82, "asymmetry": 0.98, "isotope": "87Sr", "quadrupole_coupling_size_MHz": 50.3, "highest_NQR_line_MHz": 7.69}, "Sr2": {"Vzz_1e21_V_per_m2": -1.59, "asymmetry": 0.32, "Vzz_axis": "along c", "isotope": "87Sr", "quadrupole_coupling_size_MHz": 11.7, "highest_NQR_line_MHz": 1.94}, "Sr3": {"Vzz_1e21_V_per_m2": -8.15, "asymmetry": 0.13, "Vzz_axis": "towards a neighbouring Si", "isotope": "87Sr", "quadrupole_coupling_size_MHz": 60.1, "highest_NQR_line_MHz": 10.0}, "Sn1": {"Vzz_1e21_V_per_m2": 18.2, "asymmetry": 0.1}, "Sn2": {"Vzz_1e21_V_per_m2": -5.97, "asymmetry": 0.0}, "Si1": {"Vzz_1e21_V_per_m2": 5.73, "asymmetry": 0.32}, "Si2": {"Vzz_1e21_V_per_m2": 2.12, "asymmetry": 0.73}}}, "ground_state": {"method": "r²SCAN", "program": "dft", "energy_above_hull_meV_per_atom": 72, "magnetic_order": "ferromagnetic", "kind_of_order_is_decided_in_this_method": false}, "notes_on_the_results": {"notes": ["At Sn1, Sn2, Si1 and Si2, a coarser mesh of k-points may change the gradient by up to a quarter, or by 0.04 × 10²¹ V/m² where it is small.", "Where the asymmetry is near 1, Vzz's sign and axis say little.", "The remaining notes are on the crystal's structure and ground state.", "The magnetic order is undecided, since a rougher run with opposed spins, which are slight within the atomic spheres, ended near or below parallel spins and wasn't followed up. DFT often gives a metal weak moments that the real one lacks, so this one's may not be real."]}, "run_times": {"this_property": ["r²SCAN single point with electric field gradients, 2 runs (18 atoms, spin-polarised): 44 s (192 k-points) and 1.9 min (288 k-points) on 16 vCPUs."]}}